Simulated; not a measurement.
{"formula": "LaNi2GeP", "space_group": "P4/nmm", "property": "optical response and colour of a metal", "method": {"name": "r²SCAN", "program": "dft", "known_error": "In our tests on 21 metals, its reflectance near 633 nm missed the measured one by 4 percentage points in the median, but by 19 to 28 in copper, TiN and AuAl₂, and in an earlier test by 38 in VN."}, "notes": ["The spectrum is that of independent particles, without local fields or spin–orbit coupling. The free electrons' damping isn't calculated, but taken as 0.1 eV. The transitions between bands are smeared by 0.1 eV, and their lifetimes, which would smooth peaks and dips, are left out.", "A reflectance is a flat surface's at normal incidence, and the colour is that of its mirror reflection in daylight. They and ε are means over polarisations. The film is free-standing and has that mean ε, and the sunlight is AM1.5G. The sphere is far smaller than the wavelength, and a value for a range is a mean over photon energy.", "r²SCAN misplaces the f levels of La, so the transitions from or to them are unreliable.", "The lowest plasmon is taken as the first energy at which ε₁ rises through zero with an ε₂ under 2, or under 5 if that zero is sharp. The strongest peak of energy loss can lie far higher. Over 8 eV ε₁ often grazes zero, so the plasmon can be many eV wide, and another zero could have counted. Its energy hasn't been tested against measurement."], "caution": "The crystal's structure or ground state is in some doubt; see the notes after the results.", "structure": {"origin_choice": 2, "cell": {"a": 4.078, "c": 9.637}, "sites": [["La", "2c", 0.25, 0.25, 0.2402], ["Ni", "2a", 0.75, 0.25, 0], ["Ni", "2c", 0.25, 0.25, 0.6351], ["Ge", "2b", 0.75, 0.25, 0.5], ["P", "2c", 0.25, 0.25, 0.8762]], "relaxed_in": "r²SCAN", "starting_structure": "a calculated one from the Open Quantum Materials Database"}, "values": {"unscreened_plasma_energy_of_free_electrons_eV": 4.42, "least_unscreened_plasma_energy_over_polarisations_eV": 3.86, "polarisation_of_plasmon_and_onset": "across c", "lowest_plasmon_eV": 15.91, "interband_onset_eV": null, "reflectance_percent": {"450 nm": 39, "550 nm": 45, "633 nm": 42, "650 nm": 42}, "permittivity_at_633_nm": {"ε1": 2.7, "ε2": 13}, "interband_ε2": {"0.5 eV": 45, "0.75 eV": 31, "1 eV": 21, "1.25 eV": 17, "1.5 eV": 14, "2 eV": 13, "3 eV": 11, "5 eV": 9.3}, "colour_CIELAB": {"L*": 72, "a*": -2, "b*": 5, "C*": 5}, "sunlight_absorbed_by_an_opaque_piece_percent": 47, "daylight_through_a_10_nm_film_percent": 34, "width_of_hyperbolic_range_eV": 0.0, "absorption_of_a_small_sphere_in_water_um2_per_um3": {"400 to 700 nm": 17, "700 to 1350 nm": 8.9}, "mean_interband_ε2_from_800_to_2500_nm": 24}, "ground_state": {"method": "r²SCAN", "program": "dft", "energy_above_hull_meV_per_atom": 0, "magnetic_order": "none"}, "notes_on_the_results": {"notes": ["The free electrons' plasma energy is 4.42 eV (4.7 across c and 3.9 along c). The plasmon is given for light polarised across c, where the crystal conducts best. That polarisation's ε₁ first rises through zero at 1.72 eV, but with an ε₂ of 16 that is too damped to count as a plasmon. The lowest zero that is sharp, or has little loss, is the plasmon at 15.91 eV.", "Up to 8 eV, the mean ε₂ of the transitions between bands has a local peak of 9.4 at 6.5 eV. For light polarised across c, the ε₂ of the transitions between bands is already over 1 at 0.3 eV, the lowest energy that is looked at, so no onset is given. A clear window, in which it stays under 1 just above the plasmon, is looked for only where the plasmon lies under 5 eV.", "At 633 nm, by axis, ε is 1.6 + 16i across c and 4.9 + 7.8i along c. Depending on the polarisation, it reflects 48% across c and 32% along c, a contrast of 16 points.", "The absorption of a small sphere of it in water has no strong, clear peak between 0.5 and 5 eV, but rises to 51 μm² per μm³ by 5 eV. The sphere's plasmon needs ε₁ near −3.5 and a small ε₂.", "From 4.72 eV to 5.60 eV, ε₁ is negative for one polarisation and positive for another, and that is the widest of several such stretches. But to count as hyperbolic it has to be larger in size than ε₂ in both, and no such range is 0.05 eV wide. Within that stretch it comes nearest at 5.36 eV, where ε is −1.0 + 8.0i across c and 1.5 + 7.6i along c.", "The remaining notes are on the crystal's structure and ground state.", "Learned potentials relaxed some other structures of this formula and put them higher, and DFT didn't calculate them, so one may still be lower."]}, "run_times": {"this_property": ["r²SCAN single point with independent-particle optics (10 atoms, 384 k-points, 93 empty bands, k·p interpolation between the k-points): 32 min on 4 vCPUs (AMD EPYC)."]}}